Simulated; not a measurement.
{"formula": "Li2PaSn3Se6", "space_group": "C2/m", "property": "Mössbauer parameters", "of": {"nucleus": "119Sn"}, "method": {"name": "r²SCAN+rVV10", "program": "dft", "known_error": "In our tests its isomer shifts missed 27 measured ones by 0.12 mm/s on average, and its splittings were typically a quarter off, and too large for tin(II)."}, "notes": ["The parameters are for atoms at rest. Velocities are for the γ ray of 23.87 keV. The splitting has the sign of eQVzz, for the excited level's tabulated quadrupole moment Q of −132 mb (Stone, IAEA, INDC(NDS)-0833, 2021). A site's number counts its element's sites in the structure's order.", "The hyperfine field rests on the calculated magnetic order, leaves out its orbital and dipolar parts, and isn't given as a value. At Sb in Pd₂MnSb it was 15% too large (Phys. Rev. C 13, OSTI 7362589).", "The isomer shift is against CaSnO₃ or SnO₂, from the density at the nucleus by a straight line that is fitted to the measured shifts of 27 sites. How well it ranks similar crystals hasn't been tested.", "Spin–orbit coupling is left out, which can move the gradients at and beside Pa and Sn. In our tests it moved some heavy elements' by next to nothing, and Bi's in Bi₂Se₃ by over half.", "The gradients are those of the magnetic state, whose order, uneven filling of the orbitals or slight distortion can give a site a gradient or an asymmetry that the structure's symmetry forbids.", "The remaining notes are on the crystal's structure and ground state.", "Few compounds of Pa have been made, so a missing competing phase is likelier than usual.", "A partly filled 5f shell has several states in r²SCAN, and a calculation can end in one that is up to 0.1 eV per atom above the lowest, with another gap and another ranking of the magnetic orders.", "r²SCAN puts the filled 5f levels of protactinium too high and the empty ones too low, so the real gap may be much wider than r²SCAN's.", "With spin–orbit coupling a gap in r²SCAN+rVV10 is usually too narrow, so it needn't be nearer the real one than the gap without.", "r²SCAN+rVV10 can choose the wrong magnetic order, or give one to a crystal that really has none."], "caution": "The crystal's structure or ground state is in some doubt; see the notes after the results.", "structure": {"cell": {"a": 7.105, "b": 12.345, "c": 7.348, "beta": 108.2}, "sites": [["Li", "4g", 0, 0.3242, 0], ["Pa", "2a", 0, 0, 0], ["Sn", "2d", 0, 0.5, 0.5], ["Sn", "4h", 0, 0.1641, 0.5], ["Se", "4i", 0.2445, 0, 0.7542], ["Se", "8j", 0.2438, 0.1632, 0.2306]], "relaxed_in": "r²SCAN+rVV10", "starting_structure": "a calculated one from the Alexandria database"}, "values": {"sites": {"Sn1": {"isomer_shift_mm_per_s": 3.95, "quadrupole_splitting_mm_per_s": -0.29, "Vzz_1e21_V_per_m2": 3.4, "asymmetry": 0.38, "Vzz_axis": "towards a neighbouring Se", "contact_hyperfine_field_T": null}, "Sn2": {"isomer_shift_mm_per_s": 3.93, "quadrupole_splitting_mm_per_s": -0.09, "Vzz_1e21_V_per_m2": 1.0, "asymmetry": 0.57, "Vzz_axis": "at 45° to its shortest bond (to Se)", "contact_hyperfine_field_T": null}}, "mean_isomer_shift_mm_per_s": 3.93}, "ground_state": {"method": "r²SCAN+rVV10", "program": "dft", "energy_above_hull_meV_per_atom": 65, "magnetic_order": "antiferromagnetic", "kind_of_order_is_decided_in_this_method": false}, "notes_on_the_results": {"notes": ["At Sn1 the calculation gives a contact hyperfine field of zero.", "At Sn2 the calculation gives a contact hyperfine field of zero.", "By Löwdin's projections, Sn1's valence shell holds 1.93 s and 1.63 p electrons, of which the p orbital along the axis of Vzz holds 0.53 electrons, and the two across it 0.55 each on average; Sn2's valence shell holds 1.92 s and 1.64 p electrons, of which the p orbital along the axis of Vzz holds 0.54 electrons, and the two across it 0.55 each on average. These counts move charge from anions to cations, so they compare only between sites with like neighbours, and to about 0.03 electron. In our tests an imbalance of under 0.2 electron followed the gradient poorly. In a few test crystals an s electron was worth about +3.6 mm/s of shift, and a p electron −0.4.", "The remaining notes are on the crystal's structure and ground state.", "The ground state's moments on protactinium are the spins alone, without the orbital moments that spin–orbit coupling brings. The real moments on protactinium, and their order, may be quite different, or they may vanish.", "The magnetic order is undecided, since the lowest states are too close to rank with confidence. The spins lie 7.1 Å or more apart and hardly couple, so they would be paramagnetic at all but the lowest temperatures.", "The gap depends on the order: in r²SCAN+rVV10 and on the same k-points, another state, with a net moment of 1.0 μB per formula unit, has a gap that is 0.09 eV narrower.", "The ground state's band edges weren't searched for again with spin–orbit coupling, so its gap with that may be too wide."]}, "run_times": {"this_property": ["r²SCAN+rVV10 single point with electric field gradients (24 atoms, 80 k-points, spin-polarised): 1.7 min on 16 vCPUs (Intel Xeon).", "r²SCAN+rVV10 single point (24 atoms, 80 k-points, spin-polarised): 2.6 min on 16 vCPUs (Intel Xeon).", "Together these used 69 vCPU-minutes."]}}